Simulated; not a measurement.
{"formula": "Ni2HfGa", "space_group": "Fm-3m", "property": "relaxed structure and ground state", "method": {"name": "rVV10", "program": "VASP 6.6.1", "in_general": "The crystal is relaxed with density functional theory in VASP, a plane-wave PAW code, using rVV10, a nonlocal van der Waals functional, with spin. DFT starts from a learned potential's guess (PET-MAD or PET-OMat) where that lies near the starting structure, and from the starting structure too where the guess goes far. A few collinear magnetic orders are tried wherever a moment survives, and the relaxation keeps the starting symmetry unless such an order lowers it. All this is at 0 K, for perfectly ordered crystals, without zero-point energy, spin–orbit coupling or a Hubbard U. VASP gives the energies, forces and stresses, and our own optimiser moves the atoms and the cell, with the stress corrected for the finite cutoff."}, "structure": {"cell": {"a": 6.114}, "sites": [["Ni", "8c", 0.25, 0.25, 0.25], ["Hf", "4a", 0, 0, 0], ["Ga", "4b", 0.5, 0.5, 0.5]], "relaxed_in": "rVV10", "starting_structure": "a measured one from the Crystallography Open Database", "before_relaxation": {"space_group": "Fm-3m", "cell": {"a": 6.045}, "sites": [["Ni", "8c", 0.25, 0.25, 0.25], ["Hf", "4a", 0, 0, 0], ["Ga", "4b", 0.5, 0.5, 0.5]]}}, "values": {"volume_Å3_per_atom": 14.29, "density_g_per_cm3": 10.62, "formation_energy_eV_per_atom": -0.516, "band_gap_eV": 0.0, "magnetic_order": "none"}, "measured": ["Measured at an unlisted temperature: a = 6.045 Å (Materials Letters 1, 90, 1983; COD 1523077). The relaxed volume is 3.5% larger."], "notes_on_the_results": {"notes": ["Relaxed Ni₂HfGa: space group Fm-3m, 4 atoms in the primitive cell, 14.29 Å³ per atom, 10.62 g/cm³", "Neighbours: Ni has 4 Ga at 2.65 Å, 4 Hf at 2.65 Å and 6 Ni at 3.06 Å. Hf has 8 Ni at 2.65 Å and 6 Ga at 3.06 Å. Ga has 8 Ni at 2.65 Å and 6 Hf at 3.06 Å.", "Formation energy: −0.516 eV per atom, from ferromagnetic fcc Ni (space group Fm-3m), hcp Hf (space group P6_3/mmc) and α-Ga (space group Cmce).", "Magnetism: no moments. No lower state came from starting with parallel or opposed spins.", "Band gap (rVV10): none, so it is a metal. The density of states at the Fermi level, averaged over about 0.1 eV, is 0.73 per eV per atom."]}, "run_times": {"this_calculation": ["VASP, rVV10 single point, 11 runs (light settings): from 30 s (4 atoms, 5×5×5 k-mesh, spin-polarised) to 2.1 min (8 atoms, 256 k-points, spin-polarised) on 16 vCPUs (AMD EPYC), summing to 11 min.", "The learned potential PET-OMat, finite-difference Hessian to precondition DFT's relaxation, 2 runs (4 atoms): 10 s each on 4 vCPUs (AMD EPYC).", "VASP, rVV10 relaxation, 2 runs (4 atoms, 3 steps): 66 s (7×7×7 k-mesh) and 2.2 min (12×12×12 k-mesh) on 16 vCPUs (AMD EPYC).", "VASP, rVV10 single point with band energies (4 atoms, 9×9×9 k-mesh, bands at 72 k-points): 45 s on 16 vCPUs (Intel Xeon).", "Together these used 4.1 vCPU-hours."]}}